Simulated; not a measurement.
{"formula": "K3NaMg2Cl8", "space_group": "P-3m1", "property": "band gap", "method": {"name": "HSE06, without phonons or spin–orbit coupling, but for the values that name the coupling", "program": "dft"}, "values": {"band_gap_eV": 6.29, "gap_type": "direct", "valence_top_at": "Γ", "conduction_bottom_at": "Γ", "least_direct_gap_eV": 6.29, "band_gap_with_spin_orbit_eV": 6.28}, "structure": {"cell": {"a": 7.165, "c": 8.874}, "sites": [["K", "1a", 0, 0, 0], ["K", "2d", "1/3", "2/3", 0.3965], ["Na", "1b", 0, 0, 0.5], ["Mg", "2d", "1/3", "2/3", 0.8094], ["Cl", "2d", "1/3", "2/3", 0.065], ["Cl", "6i", 0.1659, 0.8341, 0.6917]], "relaxed_in": "r²SCAN+rVV10", "starting_structure": "a calculated one from the Alexandria database"}, "ground_state": {"method": "r²SCAN+rVV10", "program": "dft", "energy_above_hull_meV_per_atom": 86, "band_gap_eV": 5.57, "magnetic_order": "none"}, "notes_on_the_results": {"notes": ["The gap with spin–orbit coupling is HSE06's, less the 0.01 eV that the coupling takes from the gap in r²SCAN on this structure."], "on_the_method": {"known_error": "In our tests on 19 halides to which it gave over 6 eV, HSE06 was 2 eV narrower than the measured gap on average."}}, "run_times": {"this_property": ["HSE06 single point with band energies (14 atoms, 18 k-points, bands at 2 k-points): 16 s on 16 vCPUs (Intel Xeon).", "r²SCAN single point, 2 runs (14 atoms): 9 s (36 k-points) and 17 s (135 k-points) on 4 vCPUs (Intel Xeon).", "r²SCAN single point with band energies, 2 runs (14 atoms, 36 k-points): 8 s (bands at 4 k-points) and 16 s (bands at 24 k-points) on 4 vCPUs (Intel Xeon).", "r²SCAN+SOC single point with band energies (14 atoms, 36 k-points, with a search for the band edges over many further k-points): 20 s on 16 vCPUs (Intel Xeon).", "Together these used 13 vCPU-minutes.", "Of these, the runs added for a study of the band edges with spin–orbit coupling (methods run: r²SCAN, r²SCAN+SOC) used 8.7 vCPU-minutes.", "A calculation may also rest on runs that weren't added for it."]}}